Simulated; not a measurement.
{"formula": "Ni3(PO4)2", "space_group": "P2_1/c", "property": "a calculation that gave no result", "of": {"calculation": "a search for hops in a learned potential", "settings": {"ion": "Ni", "by": "interstitial"}}, "method": {"name": "a search for hops in a learned potential, for the crystal as relaxed in r²SCAN+U (U = 2.4 eV on Ni)", "program": "UPET 0.3.1, and the DFT code"}, "notes": ["The remaining notes are on the crystal's structure and ground state.", "In our tests on oxides of divalent Mn or Ni, the gap in r²SCAN with a U was mostly too narrow, by up to 1.8 eV.", "r²SCAN+U can choose the wrong magnetic order, or give one to a crystal that really has none."], "caution": "The crystal's structure or ground state is in some doubt; see the notes after the results.", "structure": {"cell": {"a": 5.833, "b": 4.705, "c": 10.119, "beta": 91.07}, "sites": [["Ni", "2a", 0, 0, 0], ["Ni", "4e", 0.2575, 0.0133, 0.7261], ["P", "4e", 0.249, 0.578, 0.9052], ["O", "4e", 0.0341, 0.7345, 0.838], ["O", "4e", 0.2325, 0.2452, 0.3986], ["O", "4e", 0.2437, 0.6922, 0.0478], ["O", "4e", 0.4489, 0.7003, 0.8269]], "relaxed_in": "r²SCAN+U (U = 2.4 eV on Ni)", "starting_structure": "a measured one from the Crystallography Open Database"}, "ground_state": {"method": "r²SCAN+U", "program": "dft", "energy_above_hull_meV_per_atom": 0, "magnetic_order": "ferrimagnetic", "kind_of_order_is_decided_in_this_method": false}, "notes_on_the_results": {"notes": ["No barrier is given for interstitial Ni, since the search in the learned potential failed to reach the saddle of a hop that may decide the barrier. So DFT had no sound path to calculate. The search ran in the learned potential PET-OMat, in a supercell of 104 atoms that repeats every 11.1 Å, with the crystal's lattice held. The interstitial and its saddles were then relaxed again in a cell of 312 atoms (13.8 Å), whose energies are given. The potential has no notion of charge. The interstitial is at (0.50, 0.00, 0.00), with 6 O at 2.06 to 2.10 Å and 2 P at 2.66 Å. Energies are counted from the interstitial's lowest form. The lowest hops are one in which 2 atoms move, but not in step, by 2.92 and 2.91 Å, with its saddle at 1.36 eV; one in which 2 atoms move, but not in step, by 3.55 and 3.09 Å, at 2.69 eV; one in which 2 atoms move together, by 3.63 and 3.55 Å, at 3.06 eV; one in which 2 atoms move together, by 5.49 and 3.63 Å, at 3.96 eV. Of 11 candidate hops, 7 were followed to a saddle, and 3 of those proved to be several hops in a row. As the potential relaxes them, without DFT, the hops that it followed to a saddle cross the crystal along a at 1.36 eV, which is at best an upper limit. That figure doesn't count as a value. Halfway along, and roughly relaxed by the potential in the smaller cell, one hop whose saddle wasn't reached lies at 1.31 eV. The search broke down there, so that is no result. Its band had its highest image at 5.99 eV when given up, which is no result either. Every barrier, place, length and energy here, but the perfect crystal's, comes from structures that the learned potential relaxed and DFT didn't. Fixed settings of the search for hops, unless a run says otherwise: BFGS relaxes the defect's forms to 0.015 eV/Å or for 150 steps, whichever comes first. Each hop is first relaxed halfway along, in up to 5 of the roomiest ways past the atoms in between. Only hops that may bear on a barrier, and a few more, get a band, by one of those ways. Another way gets one only if its middle lies below that band's top, so a lower way can be missed. A band starts with 5 to 9 images between its ends, and has springs of 1 eV/Å² and the improved tangent. FIRE moves it to 0.3 eV/Å or for 25 steps, and then, with its top image climbing and looser limits for the others, to 0.04 eV/Å or for 80 steps. A band that passes a resting place is split there. A top image that hasn't settled is then moved on its own, by BFGS. A hop is given up if its ends relax to other places, if over 0.12 eV/Å is left on its top image, or if an atom jumps over 2.2 Å between images. In a larger cell BFGS relaxes each form and saddle to 0.01 eV/Å or for 110 steps, with a saddle kept from moving along its unstable mode, or along its band if none is found. It counts as lost there if its fastest atom's distance to one of its 4 nearest neighbours changes by over 0.3 Å. Any band still running 120 minutes into the search is stopped, and so is any relaxation at 180 minutes. Fixed settings of the denser bands in PET-OMat: up to 12 hops that still have no saddle, and may decide the easiest path or the barrier that was asked for, get such bands from two starts, and keep the lower. Those have 7 to 35 images between their ends, whatever number the run has set, and springs of 5 eV/Å². FIRE moves them whole for up to 250 steps, and only then do their top images climb, by BFGS. They are given up 220 minutes into the search, and in this potential the search's other two limits on time are 180 minutes longer than usual. Within one search, any second potential only recalculates the energies, with no atom moved, and its figures aren't given here.", "The remaining notes are on the crystal's structure and ground state.", "The magnetic order is undecided, since the lowest states are too close to rank with confidence.", "The gap depends on the order: in r²SCAN+U and on the same k-points, another state, with opposed spins and no net moment, has a gap that is 0.06 eV wider."]}, "run_times": {"this_calculation": ["The learned potential PET-OMat, relaxations and nudged elastic bands for an interstitial's hops, then single points of the smaller cell in MACE-MPA-0 (105 atoms, at least 7 paths, minima and saddles relaxed again with 313 atoms): 4.6 h on 16 vCPUs (AMD EPYC)."]}}